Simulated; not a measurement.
{"formula": "SrCeAlS4", "space_group": "P2_1/m", "property": "band gap", "method": {"name": "HSE06, without phonons or spin–orbit coupling", "program": "dft", "known_error": "We have no test on such magnets, and in our tests on 44 magnetic insulators of 3d metals HSE06 missed the measured gap by 0.7 eV on average."}, "notes": ["Whether the gap is direct is judged in the zone of the magnetic cell, which is twice as large as the crystal's primitive cell and folds its bands.", "The remaining notes are on the crystal's structure and ground state.", "r²SCAN leaves the 4f electron of trivalent Ce at the Fermi level, which can make an insulator a metal. A partly filled 4f shell has several states in r²SCAN, and a calculation can end in one that is up to 0.1 eV per atom above the lowest.", "r²SCAN can choose the wrong magnetic order, or give one to a crystal that really has none."], "structure": {"cell": {"a": 6.645, "b": 6.638, "c": 8.146, "beta": 107.46}, "sites": [["Sr", "2e", 0.2394, 0.25, 0.4351], ["Ce", "2e", 0.2756, 0.25, 0.9458], ["Al", "2e", 0.7334, 0.25, 0.809], ["S", "2e", 0.9261, 0.25, 0.0849], ["S", "2e", 0.9329, 0.25, 0.6342], ["S", "4f", 0.4974, 0.0038, 0.243]], "relaxed_in": "r²SCAN", "starting_structure": "a calculated one from the Alexandria database"}, "values": {"band_gap_eV": 2.62, "gap_type": "indirect", "least_direct_gap_eV": 2.92}, "ground_state": {"method": "r²SCAN", "program": "dft", "energy_above_hull_meV_per_atom": 31, "band_gap_eV": 1.0, "magnetic_order": "antiferromagnetic"}, "run_times": {"this_property": ["HSE06 single point with band energies (28 atoms, 12 k-points, bands at 4 k-points, spin-polarised): 55 min on 32 vCPUs (Intel Xeon)."]}}